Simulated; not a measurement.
{"formula": "Mg5ZnCl12", "space_group": "C2/m", "property": "electric field gradients and quadrupole couplings", "method": {"name": "r²SCAN+rVV10", "program": "dft", "known_error": "In our tests on 74 crystals, 83 quadrupole couplings of various elements lay typically 10% from the measured ones, and within 25% four times in five, though small ones can be far off."}, "notes": ["The gradients are for atoms at rest. Vzz is the tensor's principal value of largest size. A coupling is the size of eQVzz/h, for the isotope's tabulated quadrupole moment Q (Stone, IAEA, INDC(NDS)-0833, 2021). A site's number counts its element's sites in the structure's order.", "The remaining notes are on the crystal's structure and ground state.", "The gap of a halide in r²SCAN+rVV10 is typically 25 to 35% too narrow, by our tests."], "caution": "Some of these results are doubtful; see the notes after them.", "structure": {"cell": {"a": 6.248, "b": 10.822, "c": 11.846, "beta": 100.13}, "sites": [["Mg", "2a", 0, 0, 0], ["Mg", "4g", 0, 0.3334, 0], ["Mg", "4h", 0, 0.1667, 0.5], ["Zn", "2d", 0, 0.5, 0.5], ["Cl", "4i", 0.2099, 0, 0.6169], ["Cl", "4i", 0.3725, 0, 0.1177], ["Cl", "8j", 0.2035, 0.3355, 0.6169], ["Cl", "8j", 0.1273, 0.1667, 0.8821]], "relaxed_in": "r²SCAN+rVV10", "starting_structure": "a calculated one from the Alexandria database"}, "values": {"sites": {"Mg1": {"Vzz_1e21_V_per_m2": 0.22, "asymmetry": 0.09, "isotope": "25Mg", "quadrupole_coupling_size_MHz": 1.05, "highest_NQR_line_MHz": 0.313}, "Mg2": {"Vzz_1e21_V_per_m2": 0.22, "asymmetry": 0.04, "isotope": "25Mg", "quadrupole_coupling_size_MHz": 1.04, "highest_NQR_line_MHz": 0.313}, "Mg3": {"Vzz_1e21_V_per_m2": 0.27, "asymmetry": 0.0, "isotope": "25Mg", "quadrupole_coupling_size_MHz": 1.3, "highest_NQR_line_MHz": 0.39}, "Zn": {"Vzz_1e21_V_per_m2": 0.58, "asymmetry": 0.01, "isotope": "67Zn", "quadrupole_coupling_size_MHz": 1.71, "highest_NQR_line_MHz": 0.513}, "Cl1": {"Vzz_1e21_V_per_m2": 3.42, "asymmetry": 0.83, "Vzz_axis": "at 18° to its shortest bond (to Zn)", "isotope": "35Cl", "quadrupole_coupling_size_MHz": 6.76, "highest_NQR_line_MHz": 3.75}, "Cl2": {"Vzz_1e21_V_per_m2": -2.06, "asymmetry": 0.0, "Vzz_axis": "at 57° to its shortest bond (to Mg)", "isotope": "35Cl", "quadrupole_coupling_size_MHz": 4.07, "highest_NQR_line_MHz": 2.04}, "Cl3": {"Vzz_1e21_V_per_m2": 3.42, "asymmetry": 0.83, "Vzz_axis": "at 18° to its shortest bond (to Zn)", "isotope": "35Cl", "quadrupole_coupling_size_MHz": 6.76, "highest_NQR_line_MHz": 3.75}, "Cl4": {"Vzz_1e21_V_per_m2": -1.98, "asymmetry": 0.0, "Vzz_axis": "at 56° to its shortest bond (to Mg)", "isotope": "35Cl", "quadrupole_coupling_size_MHz": 3.92, "highest_NQR_line_MHz": 1.96}}}, "ground_state": {"method": "r²SCAN+rVV10", "program": "dft", "energy_above_hull_meV_per_atom": 4, "magnetic_order": "none"}, "notes_on_the_results": {"notes": ["By Löwdin's projections, Cl1's p orbital along the axis of Vzz holds 1.87 electrons, and the two across it 1.92 each on average; Cl2's p orbital along the axis of Vzz holds 1.93 electrons, and the two across it 1.90 each on average; Cl3's p orbital along the axis of Vzz holds 1.87 electrons, and the two across it 1.92 each on average. These counts move charge from anions to cations, so they compare only between sites with like neighbours, and to about 0.03 electron. In our tests an imbalance of under 0.2 electron followed the gradient poorly.", "Where the asymmetry is near 1, Vzz's sign and axis say little."]}, "run_times": {"this_property": ["r²SCAN+rVV10 single point with electric field gradients (18 atoms, 108 k-points): 11 s on 16 vCPUs (Intel Xeon).", "r²SCAN+rVV10 single point (18 atoms, 108 k-points): 8 s on 16 vCPUs (AMD EPYC).", "Together these used 5.1 vCPU-minutes."]}}